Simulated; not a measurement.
{"formula": "Cr3C2", "space_group": "Cmcm", "property": "surface energy and work function", "of": {"face": "(1 3 0)", "termination": "Cr, with C at 0.14 Å beneath it as cut"}, "method": {"name": "r²SCAN on a slab", "program": "dft", "known_error": "In our r²SCAN tests on four faces of Fe and Ni, work functions were 0.25 to 1.0 eV too low, and Fe's mean surface energy matched measurement; other magnets' are untested."}, "notes": ["The slab was started in the crystal's magnetic order, and no other was tried at the face.", "The surface stress is rough: in our test on one face of a metal, it went from 0.8 to 1.9 N/m with the mesh and the thickness.", "The moments are sizes, for each element's outermost atoms, however deep those lie. Each is within a sphere whose radius is about 0.4 of its atom's shortest bond, so a change in that bond at the face changes the value by that alone.", "The cut breaks 50.0 Cr–Cr (2.66 to 2.93 Å) and 22.7 Cr–C (1.94 to 2.17 Å) bonds per nm², for the two new faces together.", "The slab is bare and stoichiometric. A learned potential (PET-OMat) chose its cut and starting positions, from which r²SCAN relaxed it. A reconstruction may have been missed, and no other thickness was tried.", "The remaining notes are on the crystal's structure and ground state.", "A real form can lie above another if it is made at high pressure or temperature. DFT can also misrank two forms, as r²SCAN puts rutile above anatase, and hcp Co above bcc.", "r²SCAN puts the magnetic metals Cr, Fe and Co too low in energy beside many of their compounds, so one that has been made can seem unstable, most of all where that element is among its competing phases.", "r²SCAN can give a metal moments that are too large, or that the real one lacks, and can choose the wrong order."], "values": {"surface_energy_J_per_m2": 1.96, "work_function_eV": 4.65, "tensile_surface_stress_averaged_over_directions_N_per_m": 3.8, "outer_atoms_move_out_from_slab_middle_A": {"Cr": -0.24}, "moment_within_spheres_of_topmost_atoms_μB": {"Cr": 2.17}, "their_moment_within_spheres_in_the_crystal_μB": {"Cr": 1.04}}, "structure": {"cell": {"a": 2.823, "b": 9.227, "c": 7.023}, "sites": [["Cr", "4c", 0, 0.102, 0.25], ["Cr", "8f", 0, 0.36, 0.0694], ["C", "4a", 0, 0, 0], ["C", "4c", 0, 0.7458, 0.25]], "relaxed_in": "r²SCAN", "starting_structure": "a calculated one from the Materials Project", "slab": {"atoms": 100, "thickness_A": 10.4, "surface_cell": {"a": 7.02, "b": 12.52, "gamma": 90.0}}}, "ground_state": {"method": "r²SCAN", "program": "dft", "energy_above_hull_meV_per_atom": 26, "magnetic_order": "antiferromagnetic"}, "notes_on_the_results": {"notes": ["The remaining notes are on the crystal's structure and ground state.", "The crystal lies 26 meV per atom above another structure of this formula, a measured one (COD 9009906) in space group Pnma."]}, "run_times": {"this_property": ["The learned potential PET-OMat, first guess at the structure, which DFT may not use (20 atoms): 8 s on 4 vCPUs (Intel Xeon).", "The learned potential PET-OMat, screening and relaxations of candidate slabs, 4 runs: from 44 s (at most 96 atoms, 1 face) to 2.7 min (at most 140 atoms, 7 faces) on 16 vCPUs (AMD EPYC), summing to 7.5 min.", "r²SCAN relaxation in a fixed cell, 4 runs (spin-polarised, cell with vacuum): from 20 min (40 atoms, 52 k-points, 7 steps) to 82 min (80 atoms, 24 k-points, 7 steps) on 16 vCPUs, summing to 2.8 h.", "r²SCAN single point (100 atoms, 40 k-points, spin-polarised, cell with vacuum): 16 min on 32 vCPUs (AMD EPYC).", "r²SCAN single point, 6 runs (spin-polarised): from 1.8 min (20 atoms, 1,200 k-points) to 70 min (80 atoms, 48 k-points, cell with vacuum) on 16 vCPUs (AMD EPYC), summing to 94 min.", "Together these used 80 vCPU-hours.", "These runs were for 4 cuts of its faces together."]}}